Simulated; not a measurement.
{"formula": "Sr2ZnPdO5", "space_group": "Cmc2_1", "property": "point defect", "of": {"defect": "Sr vacancy", "site": ["Sr", "4a", 0, 0.0998, 0]}, "method": {"name": "r²SCAN supercell at one k-point, searched from several starting structures in PBEsol, corrected for its size, and set against HSE06's band edges", "program": "VASP 6.6.1, with our DFT code for the band edges and the permittivity, and pydefect 0.10.1 for the correction"}, "notes": ["At a charge of 0 or above, the vacancy's holes can bond the anions around it in many ways. So further starting structures brought those anions together, or moved one towards the empty site. The most promising new structures, if any, were also relaxed in r²SCAN, and count where it finds them clearly lower. A still lower one isn't ruled out.", "The remaining notes are on the crystal's structure and ground state.", "The gap of an oxide of Zn, Cd, In or tetravalent Sn in r²SCAN is often half the real one."], "caution": "Some of these results are doubtful; see the notes after them.", "values": {"host_band_gap_eV": 1.92, "stable_charges": [2, 0, -2], "further_charges_may_be_stable": true, "transition_levels": [{"charges": "+2/0", "above_valence_band_eV": 0.15, "below_conduction_band_eV": 1.76}, {"charges": "0/-2", "above_valence_band_eV": 0.94, "below_conduction_band_eV": 0.98}], "formation_energy_with_fermi_level_at_valence_band_top_eV": {"+2": 2.1, "0": 2.41, "-2": 4.28}, "formation_energy_with_fermi_level_in_mid_gap_eV": 2.36, "growth_for_these_energies": {"chemical_potentials_from_elements_at_0_K_eV": {"Sr": -6.02}, "in_equilibrium_with": ["the phases into which the crystal would decompose, in its place", "solid ZnO from the Materials Project", "solid Sr₂Pd₃O₈ from Alexandria", "solid Sr₃ZnPdO₆ (structure by analogy)", "solid SrPd₃O₄ from the Materials Project"]}}, "structure": {"cell": {"a": 3.28, "b": 14.184, "c": 10.296}, "sites": [["Sr", "4a", 0, 0.0998, 0], ["Sr", "4a", 0, 0.1297, 0.3717], ["Zn", "4a", 0, 0.4496, 0.2193], ["Pd", "4a", 0, 0.2174, 0.6521], ["O", "4a", 0, 0.0723, 0.6232], ["O", "4a", 0, 0.2745, 0.0289], ["O", "4a", 0, 0.2989, 0.2735], ["O", "4a", 0, 0.358, 0.678], ["O", "4a", 0, 0.4989, 0.3881]], "relaxed_in": "r²SCAN", "starting_structure": "a calculated one from the Alexandria database"}, "ground_state": {"method": "r²SCAN", "program": "our DFT code", "energy_above_hull_meV_per_atom": 63, "magnetic_order": "none"}, "notes_on_the_results": {"notes": ["Charges from +2 to −2 were calculated, in a supercell of 90 atoms whose images lie 10.3 Å apart. There, at one mean-value k-point, away from Γ, VASP relaxed 37 defect structures with PBEsol, and then, with r²SCAN, the best at each charge that the defect held. A relaxation stops, often at its first step in the second functional, once it is predicted to gain under 4 meV more in the first or 8 meV in the second, and that gain is counted. One that runs out of steps may have up to 50 meV left. The size correction (after Kumagai and Oba) uses a static permittivity of 12.5 to 17.6 by axis. Of two sites it is on the one that is lowest at a charge of −2, by 0.62 eV in PBEsol. Its other charges were started only there, and on another site its levels may differ.", "Aligned by the mean electrostatic potential, HSE06's valence-band top lies 0.91 eV below r²SCAN's, and its conduction-band bottom 0.35 eV above r²SCAN's, whose gap is 0.65 eV with the supercell's settings. Unless it is said below, a deep level stays put while those edges move, so its depth changes by that edge's shift.", "The level (+2/0) is where those two charges cross, but the charge +1 may be stable between them, since its electron might trap itself in so polar a crystal, and no distortion that would trap it was calculated. The charge of 0 may not be stable at all, since the state at a charge of +1 may lie lower. The level (0/−2) takes more than one electron at once (negative U), and there the charge −1 lies 0.11 eV higher with its hole self-trapped (and its self-interaction taken out).", "At a charge of −2, its 6 nearest O (at first 2.44 to 2.75 Å away) move about 0.15 Å outwards. At a charge of 0, its 6 nearest O (at first 2.44 to 2.75 Å away) move by up to 0.2 Å outwards and 0.6 Å inwards, and two O have formed a bond of 1.51 Å. At a charge of +2, one O atom nearby moves 1.1 Å towards the site, and then has 1 O at 1.45 Å, while 2 other O atoms move 0.9 to 1.0 Å towards the site, and 4 atoms have between them formed 2 O–O bonds of 1.45 to 1.51 Å.", "By these energies the crystal can't form from O₂ at 1000 K and 1 bar (−1.10 eV for O), so, of the growths that its competing phases allow, the one that needs the least of that gas is taken, whether or not it is the best. These energies put the crystal 63 meV per atom above its competing phases of other formulas, so it is taken as level with them, which narrows the chemical potentials' range or fixes them.", "The following capture's numbers are only for information, and aren't settled, since one of its two states is never stable. At a charge of −1 the defect can capture an electron from the conduction-band bottom, which frees 1.09 eV. The atoms then move, by 1.9 amu^½ Å in mass-weighted distance, and give 0.44 eV to phonons, so the emission peaks at 0.65 eV. Of that relaxation, 0.18 eV is the correction for the cell's size, mostly for the ions' polarisation beyond it. The motion and its forces are only those within the cell. By the forces that set off that motion, the phonons' mean energy is 42 meV, and so the Huang–Rhys factor is 11. That makes the band 0.32 eV wide at half its height in the cold, and 0.39 eV at 300 K. The two states' parabolas cross 0.23 eV up, which is the classical barrier to capture without light. Any error in HSE06's gap passes into these energies. This capture is at the level (−1/−2), 0.83 eV above the valence-band top and 1.09 eV below the conduction-band bottom. That isn't among the levels above, since the state at a charge of −1 misses being stable by 0.11 eV where it comes nearest. In that state the hole traps itself. It is shared by two O, which close from 3.40 to 3.14 Å and hold 33% and 32% of its orbital.", "These further numbers aren't settled. A state at a charge of +1 isn't counted, since this method can't put a further, loosely held hole on the same footing as the trapped first one. If it is counted, then by r²SCAN's own states, at +2, +1, 0, −1 and −2, without the trapped one, the metastable (+2/+1) lies 0.39 eV above the valence-band top. A carrier in a wide orbital is counted from its band edge there, and moves with it from r²SCAN to HSE06. The energy of so spread a hole depends on the cell. At its one k-point, the perfect crystal's highest filled level lies 0.09 eV below the valence-band top.", "With the Fermi level at the valence-band top, Zn on Sr's site and a distant vacancy of Zn together cost 0.7 eV less, so there this vacancy may turn into such a pair.", "With the Fermi level at the valence-band top, the formation energy is 3.45 eV at a charge of −1. By these runs that charge is never stable.", "No growth is in equilibrium with so unstable a crystal. Its own atoms' chemical potentials are on average 0.06 eV higher than those that are used, and one element's may be many times that, which would shift the formation energies, but not the levels.", "The level (+2/0) lies inside r²SCAN's own valence band, and would leave the gap if it moved with that edge to HSE06's. Only the nearest neighbours are listed, so longer bonds may be left out."], "on_the_method": {"known_error": "This sort of defect wasn't checked systematically, but donors' levels deeper than 0.1 eV were 0.4 eV from measured ones on average, and anion vacancies' 0.6 eV; formation energies were 0.5 eV off for Schottky and Frenkel pairs, nearly all in halides, and a like calculation of neutral oxygen vacancies was 0.8 eV off."}}, "run_times": {"this_property": ["Our DFT code, r²SCAN single point (18 atoms, 81 k-points): 49 s on 4 vCPUs (Intel Xeon).", "Our DFT code, HSE06 single point with band energies (18 atoms, 80 k-points, bands at 4 k-points): 2.2 min on 16 vCPUs (AMD EPYC).", "Our DFT code, r²SCAN single point with band energies (18 atoms, 80 k-points, bands at 4 k-points): 23 s on 4 vCPUs (Intel Xeon).", "Our DFT code, r²SCAN DFPT Γ-point phonons, permittivity and Born charges with their ground state (18 atoms, 120 k-points, further k-points of its own for the field's response): 76 s on 16 vCPUs (AMD EPYC).", "pydefect, finite-size charge corrections, 38 runs: 2 to 4 s each on 4 vCPUs, summing to 88 s.", "Its runs, timed or not, include those on the perfect crystal, and any on an element, but not those behind its hull of competing phases."]}}